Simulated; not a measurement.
{"material": "amorphous Sc₀.₇Zr₀.₃O₁.₆₅ on GaN", "family": "amorphous insulators on GaN and silicon carbide", "design": {"channel": "GaN", "host": "Sc", "guest": "Zr", "share": 0.3, "nitrogen": 0}, "what": "one periodic stack of amorphous Sc₀.₇Zr₀.₃O₁.₆₅ and GaN(0001), with two interfaces", "formula": "Ga120Sc28Zr12H18N120O75", "method": "Quenched from the melt with the learned potential PET-MAD, and partly relaxed in r²SCAN with the channel's inner planes held. The barriers use this stack's line-up, HSE06 edges for the channel, and dielectric-dependent PBE0 edges for the vibrating glass. The channel is two mirrored halves, whose backs are capped with hydrogen and face each other across a gap.", "check_against_measurements": {"summary": "Barriers for holes were compared with 18 photoemission values from three groups, mostly of simple oxides on GaN. A change of insulator within one group's values was 0.63 eV off, against 1.03 eV for predicting no change, but among the metal oxides alone it was hardly better than predicting no change. Barriers for electrons failed the same check (1.6 eV off, no better than no change), and oxynitrides, the interface's own dipole and the other properties are unchecked.", "properties": {"barrier for holes": {"bar": "missed, with an error in a change of 0.63 eV, where 0.5 was allowed and predicting no change gives 1.03", "least_change_taken_as_resolved": "0.65 eV"}}, "failed": {"barrier for electrons": "an error in a change of 1.63 eV, against a bar of 0.50 and 1.60 for predicting no change"}}, "known_limit": "Against 12 measured cases on GaN and SiC, ten of this method's conduction edges were within about 0.8 eV, as often high as low. MgO's was about 3 eV too low, and that of an oxide of Al and Ti 1.5 eV too high. So a change in the barrier for electrons between insulators was no better than predicting none.", "caveats": ["By our own rule, a cell is partly crystallised if its cations' strongest Bragg peak is over half a perfect crystal's. Glassy ones have 0.15 to 0.4 of it, and some lie between.", "The hybrid's gaps of these glasses can miss those of real films by about 2 eV either way. Silica's is 9.9 eV against a measured 8.9 (Afanas'ev and Stesmans, 2000), and MgO's barriers on GaN are 2.3 eV for holes and 0.1 for electrons, against a measured 1.2 and 2.8 (Supardan and colleagues, 2019)."], "quench_ps": 13.8, "partly_crystallised": false, "strongest_bragg_peak_of_the_cations": 0.292, "barriers_ev": {"electrons": 1.877, "holes": 0.795}, "r2scan_gap_at_one_k_point_ev": 1.941, "largest_force_left_ev_angstrom": 0.055, "structure_from_learned_potential": {"lattice_angstrom": [[9.567, 5.524, 0.0], [-9.567, 5.524, 0.0], [0.0, 0.0, 46.878]], "sites_fractional": [["Ga", 0.9995, 0.4978, 0.5991], ["Ga", 0.1637, 0.8296, 0.599], ["Ga", 0.9969, 0.9969, 0.5917], ["Ga", 0.167, 0.3367, 0.6013], ["Ga", 0.3309, 0.666, 0.5977], ["Ga", 0.3359, 0.1672, 0.5917], ["Ga", 0.4979, 0.5021, 0.5989], ["Ga", 0.6648, 0.8292, 0.5973], ["Ga", 0.5027, 0.9986, 0.5984], ["Ga", 0.6665, 0.3313, 0.599], ["Ga", 0.8265, 0.6595, 0.5996], ["Ga", 0.8323, 0.1693, 0.599], ["N", 0.1645, 0.6656, 0.5841], ["N", 0.3325, 0.9981, 0.5854], ["N", 0.1664, 0.1668, 0.5859], ["N", 0.3303, 0.498, 0.585], ["N", 0.4982, 0.8318, 0.5838], ["N", 0.5003, 0.335, 0.5843], ["N", 0.6641, 0.6635, 0.5838], ["N", 0.8326, 0.0015, 0.5849], ["N", 0.6658, 0.1661, 0.5842], ["N", 0.8331, 0.496, 0.5848], ["N", 0.9956, 0.8293, 0.5852], ["N", 0.0019, 0.3317, 0.5849], ["Ga", 0.1662, 0.6656, 0.5431], ["Ga", 0.3336, 0.9978, 0.5427], ["Ga", 0.1667, 0.1688, 0.5421], ["Ga", 0.3331, 0.5, 0.5435], ["Ga", 0.4993, 0.8327, 0.5429], ["Ga", 0.5026, 0.3359, 0.5424], ["Ga", 0.6664, 0.6661, 0.543], ["Ga", 0.8311, 0.0005, 0.5425], ["Ga", 0.6667, 0.167, 0.5431], ["Ga", 0.8338, 0.4992, 0.5435], ["Ga", 0.999, 0.8303, 0.5427], ["Ga", 0.0004, 0.3337, 0.5436], ["N", 0.0, 0.5, 0.5295], ["N", 0.1667, 0.8333, 0.5295], ["N", 0.0, 0.0, 0.5295], ["N", 0.1667, 0.3333, 0.5295], ["N", 0.3333, 0.6667, 0.5295], ["N", 0.3333, 0.1667, 0.5295], ["N", 0.5, 0.5, 0.5295], ["N", 0.6667, 0.8333, 0.5295], ["N", 0.5, 0.0, 0.5295], ["N", 0.6667, 0.3333, 0.5295], ["N", 0.8333, 0.6667, 0.5295], ["N", 0.8333, 0.1667, 0.5295], ["Ga", 0.0, 0.5, 0.4877], ["Ga", 0.1667, 0.8333, 0.4877], ["Ga", 0.0, 0.0, 0.4877], ["Ga", 0.1667, 0.3333, 0.4877], ["Ga", 0.3333, 0.6667, 0.4877], ["Ga", 0.3333, 0.1667, 0.4877], ["Ga", 0.5, 0.5, 0.4877], ["Ga", 0.6667, 0.8333, 0.4877], ["Ga", 0.5, 0.0, 0.4877], ["Ga", 0.6667, 0.3333, 0.4877], ["Ga", 0.8333, 0.6667, 0.4877], ["Ga", 0.8333, 0.1667, 0.4877], ["N", 0.1667, 0.6667, 0.4741], ["N", 0.3333, 1.0, 0.4741], ["N", 0.1667, 0.1667, 0.4741], ["N", 0.3333, 0.5, 0.4741], ["N", 0.5, 0.8333, 0.4741], ["N", 0.5, 0.3333, 0.4741], ["N", 0.6667, 0.6667, 0.4741], ["N", 0.8333, 1.0, 0.4741], ["N", 0.6667, 0.1667, 0.4741], ["N", 0.8333, 0.5, 0.4741], ["N", 0.0, 0.8333, 0.4741], ["N", 1.0, 0.3333, 0.4741], ["Ga", 0.1667, 0.6667, 0.4323], ["Ga", 0.3333, 1.0, 0.4323], ["Ga", 0.1667, 0.1667, 0.4323], ["Ga", 0.3333, 0.5, 0.4323], ["Ga", 0.5, 0.8333, 0.4323], ["Ga", 0.5, 0.3333, 0.4323], ["Ga", 0.6667, 0.6667, 0.4323], ["Ga", 0.8333, 1.0, 0.4323], ["Ga", 0.6667, 0.1667, 0.4323], ["Ga", 0.8333, 0.5, 0.4323], ["Ga", 0.0, 0.8333, 0.4323], ["Ga", 1.0, 0.3333, 0.4323], ["N", 0.0, 0.5, 0.4187], ["N", 0.1667, 0.8333, 0.4187], ["N", 0.0, 0.0, 0.4187], ["N", 0.1667, 0.3333, 0.4187], ["N", 0.3333, 0.6667, 0.4187], ["N", 0.3333, 0.1667, 0.4187], ["N", 0.5, 0.5, 0.4187], ["N", 0.6667, 0.8333, 0.4187], ["N", 0.5, 0.0, 0.4187], ["N", 0.6667, 0.3333, 0.4187], ["N", 0.8333, 0.6667, 0.4187], ["N", 0.8333, 0.1667, 0.4187], ["Ga", 0.0, 0.5, 0.3769], ["Ga", 0.1667, 0.8333, 0.3769], ["Ga", 0.0, 0.0, 0.3769], ["Ga", 0.1667, 0.3333, 0.3769], ["Ga", 0.3333, 0.6667, 0.3769], ["Ga", 0.3333, 0.1667, 0.3769], ["Ga", 0.5, 0.5, 0.3769], ["Ga", 0.6667, 0.8333, 0.3769], ["Ga", 0.5, 0.0, 0.3769], ["Ga", 0.6667, 0.3333, 0.3769], ["Ga", 0.8333, 0.6667, 0.3769], ["Ga", 0.8333, 0.1667, 0.3769], ["N", 0.1667, 0.6667, 0.3633], ["N", 0.3333, 1.0, 0.3633], ["N", 0.1667, 0.1667, 0.3633], ["N", 0.3333, 0.5, 0.3633], ["N", 0.5, 0.8333, 0.3633], ["N", 0.5, 0.3333, 0.3633], ["N", 0.6667, 0.6667, 0.3633], ["N", 0.8333, 1.0, 0.3633], ["N", 0.6667, 0.1667, 0.3633], ["N", 0.8333, 0.5, 0.3633], ["N", 0.0, 0.8333, 0.3633], ["N", 1.0, 0.3333, 0.3633], ["H", 0.3333, 1.0, 0.3415], ["H", 0.1667, 0.1667, 0.3415], ["H", 0.3333, 0.5, 0.3415], ["H", 0.5, 0.8333, 0.3415], ["H", 0.6667, 0.6667, 0.3415], ["H", 0.6667, 0.1667, 0.3415], ["H", 0.8333, 0.5, 0.3415], ["H", 0.0, 0.8333, 0.3415], ["H", 1.0, 0.3333, 0.3415], ["Ga", 0.0027, 0.5018, 0.9963], ["Ga", 0.1675, 0.8385, 0.9984], ["Ga", 0.9933, 0.9962, 0.0029], ["Ga", 0.1716, 0.339, 0.9985], ["Ga", 0.3366, 0.6699, 0.0001], ["Ga", 0.3336, 0.1692, 0.0004], ["Ga", 0.5058, 0.5034, 0.0005], ["Ga", 0.6662, 0.8363, 0.0003], ["Ga", 0.5025, 0.003, 0.0039], ["Ga", 0.6712, 0.3381, 0.0014], ["Ga", 0.8376, 0.6678, 0.9996], ["Ga", 0.8385, 0.17, 0.9983], ["N", 0.1678, 0.6701, 0.0116], ["N", 0.3317, 0.002, 0.0142], ["N", 0.1652, 0.1684, 0.0126], ["N", 0.3373, 0.5027, 0.0136], ["N", 0.5003, 0.8341, 0.015], ["N", 0.4999, 0.3342, 0.0142], ["N", 0.6717, 0.6713, 0.0133], ["N", 0.8308, 0.0027, 0.0146], ["N", 0.6735, 0.1715, 0.014], ["N", 0.8396, 0.502, 0.0137], ["N", 0.0012, 0.8331, 0.0145], ["N", 0.0045, 0.3382, 0.0123], ["Ga", 0.1662, 0.6669, 0.0542], ["Ga", 0.332, 0.9997, 0.0556], ["Ga", 0.1669, 0.1677, 0.0551], ["Ga", 0.3337, 0.5002, 0.0552], ["Ga", 0.5, 0.8326, 0.0561], ["Ga", 0.4999, 0.3333, 0.0556], ["Ga", 0.6679, 0.6676, 0.0551], ["Ga", 0.8324, 0.0007, 0.0557], ["Ga", 0.6689, 0.168, 0.0555], ["Ga", 0.8352, 0.5005, 0.0551], ["Ga", 0.0002, 0.8326, 0.0556], ["Ga", 0.0006, 0.3345, 0.0543], ["N", 0.0, 0.5, 0.0691], ["N", 0.1667, 0.8333, 0.0691], ["N", 0.0, 0.0, 0.0691], ["N", 0.1667, 0.3333, 0.0691], ["N", 0.3333, 0.6667, 0.0691], ["N", 0.3333, 0.1667, 0.0691], ["N", 0.5, 0.5, 0.0691], ["N", 0.6667, 0.8333, 0.0691], ["N", 0.5, 0.0, 0.0691], ["N", 0.6667, 0.3333, 0.0691], ["N", 0.8333, 0.6667, 0.0691], ["N", 0.8333, 0.1667, 0.0691], ["Ga", 0.0, 0.5, 0.1108], ["Ga", 0.1667, 0.8333, 0.1108], ["Ga", 0.0, 0.0, 0.1108], ["Ga", 0.1667, 0.3333, 0.1108], ["Ga", 0.3333, 0.6667, 0.1108], ["Ga", 0.3333, 0.1667, 0.1108], ["Ga", 0.5, 0.5, 0.1108], ["Ga", 0.6667, 0.8333, 0.1108], ["Ga", 0.5, 0.0, 0.1108], ["Ga", 0.6667, 0.3333, 0.1108], ["Ga", 0.8333, 0.6667, 0.1108], ["Ga", 0.8333, 0.1667, 0.1108], ["N", 0.1667, 0.6667, 0.1245], ["N", 0.3333, 1.0, 0.1245], ["N", 0.1667, 0.1667, 0.1245], ["N", 0.3333, 0.5, 0.1245], ["N", 0.5, 0.8333, 0.1245], ["N", 0.5, 0.3333, 0.1245], ["N", 0.6667, 0.6667, 0.1245], ["N", 0.8333, 1.0, 0.1245], ["N", 0.6667, 0.1667, 0.1245], ["N", 0.8333, 0.5, 0.1245], ["N", 0.0, 0.8333, 0.1245], ["N", 1.0, 0.3333, 0.1245], ["Ga", 0.1667, 0.6667, 0.1662], ["Ga", 0.3333, 1.0, 0.1662], ["Ga", 0.1667, 0.1667, 0.1662], ["Ga", 0.3333, 0.5, 0.1662], ["Ga", 0.5, 0.8333, 0.1662], ["Ga", 0.5, 0.3333, 0.1662], ["Ga", 0.6667, 0.6667, 0.1662], ["Ga", 0.8333, 1.0, 0.1662], ["Ga", 0.6667, 0.1667, 0.1662], ["Ga", 0.8333, 0.5, 0.1662], ["Ga", 0.0, 0.8333, 0.1662], ["Ga", 1.0, 0.3333, 0.1662], ["N", 0.0, 0.5, 0.1799], ["N", 0.1667, 0.8333, 0.1799], ["N", 0.0, 0.0, 0.1799], ["N", 0.1667, 0.3333, 0.1799], ["N", 0.3333, 0.6667, 0.1799], ["N", 0.3333, 0.1667, 0.1799], ["N", 0.5, 0.5, 0.1799], ["N", 0.6667, 0.8333, 0.1799], ["N", 0.5, 0.0, 0.1799], ["N", 0.6667, 0.3333, 0.1799], ["N", 0.8333, 0.6667, 0.1799], ["N", 0.8333, 0.1667, 0.1799], ["Ga", 0.0, 0.5, 0.2216], ["Ga", 0.1667, 0.8333, 0.2216], ["Ga", 0.0, 0.0, 0.2216], ["Ga", 0.1667, 0.3333, 0.2216], ["Ga", 0.3333, 0.6667, 0.2216], ["Ga", 0.3333, 0.1667, 0.2216], ["Ga", 0.5, 0.5, 0.2216], ["Ga", 0.6667, 0.8333, 0.2216], ["Ga", 0.5, 0.0, 0.2216], ["Ga", 0.6667, 0.3333, 0.2216], ["Ga", 0.8333, 0.6667, 0.2216], ["Ga", 0.8333, 0.1667, 0.2216], ["N", 0.1667, 0.6667, 0.2353], ["N", 0.3333, 1.0, 0.2353], ["N", 0.1667, 0.1667, 0.2353], ["N", 0.3333, 0.5, 0.2353], ["N", 0.5, 0.8333, 0.2353], ["N", 0.5, 0.3333, 0.2353], ["N", 0.6667, 0.6667, 0.2353], ["N", 0.8333, 1.0, 0.2353], ["N", 0.6667, 0.1667, 0.2353], ["N", 0.8333, 0.5, 0.2353], ["N", 0.0, 0.8333, 0.2353], ["N", 1.0, 0.3333, 0.2353], ["H", 0.3333, 1.0, 0.257], ["H", 0.1667, 0.1667, 0.257], ["H", 0.3333, 0.5, 0.257], ["H", 0.5, 0.8333, 0.257], ["H", 0.6667, 0.6667, 0.257], ["H", 0.6667, 0.1667, 0.257], ["H", 0.8333, 0.5, 0.257], ["H", 0.0, 0.8333, 0.257], ["H", 1.0, 0.3333, 0.257], ["O", 0.8341, 0.1919, 0.6375], ["O", 0.0889, 0.7254, 0.788], ["O", 0.1931, 0.7414, 0.9044], ["O", 0.1774, 0.4915, 0.6844], ["O", 0.4556, 0.7001, 0.8575], ["O", 0.453, 0.7062, 0.9102], ["Zr", 0.1573, 0.6745, 0.6615], ["Sc", 0.5049, 0.8744, 0.9386], ["O", 0.5109, 0.1422, 0.6937], ["Sc", 0.6533, 0.1673, 0.6625], ["O", 0.5854, 0.4815, 0.8508], ["O", 0.9641, 0.9679, 0.9638], ["Sc", 0.404, 0.7312, 0.8187], ["O", 0.6073, 0.9674, 0.7424], ["O", 0.012, 0.5031, 0.9557], ["O", 0.3591, 0.8823, 0.8034], ["O", 0.197, 0.3717, 0.959], ["Sc", 0.1355, 0.0218, 0.9431], ["O", 0.6951, 0.0615, 0.8566], ["Sc", 0.7641, 0.6032, 0.8319], ["Zr", 0.8292, 0.9882, 0.9349], ["O", 0.3528, 0.5455, 0.8024], ["O", 0.955, 0.1568, 0.6911], ["Sc", 0.6859, 0.5076, 0.9364], ["Zr", 0.3625, 0.4433, 0.7679], ["Sc", 0.9554, 0.5325, 0.7845], ["O", 0.2072, 0.4684, 0.9053], ["Zr", 0.7924, 0.024, 0.7145], ["O", 0.6583, 0.8239, 0.6354], ["O", 0.6814, 0.0165, 0.916], ["Sc", 0.1812, 0.6017, 0.723], ["O", 0.6561, 0.3425, 0.9625], ["O", 0.6628, 0.8638, 0.9612], ["O", 0.8833, 0.2991, 0.9005], ["O", 0.845, 0.6445, 0.961], ["O", 0.0031, 0.3942, 0.799], ["O", 0.828, 0.3258, 0.6851], ["O", 0.3398, 0.8019, 0.6868], ["O", 0.0427, 0.628, 0.6978], ["Zr", 0.9968, 0.3162, 0.6652], ["Zr", 0.275, 0.6449, 0.8827], ["Sc", 0.0352, 0.3186, 0.7621], ["O", 0.4969, 0.6596, 0.6853], ["O", 0.962, 0.7106, 0.8462], ["O", 0.601, 0.8964, 0.812], ["Zr", 0.3699, 0.5254, 0.9378], ["O", 0.5106, 0.4924, 0.9061], ["Sc", 0.5023, 0.1699, 0.9447], ["O", 0.1554, 0.2643, 0.8453], ["O", 0.8726, 0.1745, 0.9594], ["O", 0.4631, 0.0312, 0.9117], ["O", 0.1656, 0.3265, 0.6405], ["O", 0.171, 0.9853, 0.8057], ["Sc", 0.4777, 0.259, 0.7217], ["Sc", 0.9141, 0.7995, 0.8819], ["O", 0.5674, 0.2055, 0.8574], ["O", 0.7378, 0.7541, 0.849], ["Sc", 0.7761, 0.9498, 0.8395], ["Sc", 0.7097, 0.0392, 0.7803], ["O", 0.632, 0.3082, 0.6376], ["Sc", 0.849, 0.468, 0.7125], ["O", 0.3732, 0.0586, 0.7414], ["O", 0.446, 0.3962, 0.6962], ["O", 0.0259, 0.498, 0.6378], ["O", 0.326, 0.1596, 0.9595], ["O", 0.7702, 0.83, 0.9037], ["O", 0.7883, 0.6167, 0.6362], ["Sc", 0.2587, 0.9067, 0.7715], ["O", 0.3328, 0.6739, 0.6372], ["Zr", 0.6906, 0.1709, 0.8912], ["O", 0.7722, 0.8383, 0.7158], ["Zr", 0.4494, 0.9547, 0.7176], ["O", 0.7635, 0.4982, 0.7962], ["O", 0.3084, 0.1656, 0.8845], ["O", 0.8714, 0.1431, 0.7504], ["Zr", 0.503, 0.3251, 0.8784], ["O", 0.1458, 0.8518, 0.9588], ["O", 0.3667, 0.6806, 0.961], ["Sc", 0.6134, 0.3165, 0.7793], ["O", 0.1643, 0.2789, 0.7874], ["O", 0.0293, 0.1405, 0.918], ["O", 0.4386, 0.3117, 0.7652], ["O", 0.5387, 0.5969, 0.7511], ["O", 0.0926, 0.9335, 0.9036], ["Sc", 0.344, 0.4639, 0.6693], ["O", 0.5207, 0.5121, 0.9609], ["Sc", 0.1554, 0.8156, 0.8275], ["Zr", 0.5135, 0.8233, 0.6588], ["O", 0.222, 0.4516, 0.7421], ["O", 0.8575, 0.6258, 0.9068], ["O", 0.199, 0.6063, 0.8408], ["O", 0.3294, 0.9018, 0.8555], ["O", 0.632, 0.9891, 0.687], ["Sc", 0.0802, 0.1001, 0.8144], ["O", 0.2924, 0.7882, 0.7424], ["O", 0.9806, 0.9953, 0.8547], ["O", 0.5191, 0.9945, 0.637], ["O", 0.6275, 0.1551, 0.7956], ["O", 0.6743, 0.3431, 0.7396], ["Sc", 0.2848, 0.9522, 0.8919], ["O", 0.8794, 0.0403, 0.804], ["O", 0.4988, 0.0117, 0.9652], ["O", 0.731, 0.5498, 0.6976], ["O", 0.4762, 0.4752, 0.6375], ["Sc", 0.015, 0.6707, 0.9358], ["Sc", 0.5282, 0.0386, 0.8317], ["Sc", 0.5892, 0.674, 0.8823], ["O", 0.9877, 0.4769, 0.7453], ["Sc", 0.6422, 0.4758, 0.6577], ["O", 0.6189, 0.3136, 0.91], ["Zr", 0.6229, 0.6395, 0.7134], ["Sc", 0.1648, 0.4183, 0.8227], ["O", 0.1507, 0.8142, 0.6371], ["Sc", 0.1155, 0.1435, 0.8806], ["Sc", 0.0161, 0.3341, 0.9333]]}, "structure_after_r2scan": {"lattice_angstrom": [[9.567, 5.524, 0.0], [-9.567, 5.524, 0.0], [0.0, 0.0, 46.878]], "sites_fractional": [["Ga", 0.9998, 0.496, 0.5993], ["Ga", 0.1638, 0.828, 0.5995], ["Ga", 0.9969, 0.9955, 0.5923], ["Ga", 0.1665, 0.3341, 0.6014], ["Ga", 0.3311, 0.664, 0.5979], ["Ga", 0.3364, 0.1658, 0.5923], ["Ga", 0.4974, 0.4994, 0.5993], ["Ga", 0.665, 0.8274, 0.5979], ["Ga", 0.5022, 0.996, 0.5988], ["Ga", 0.6665, 0.329, 0.5991], ["Ga", 0.8263, 0.6575, 0.5999], ["Ga", 0.8322, 0.167, 0.5992], ["N", 0.1648, 0.6642, 0.5844], ["N", 0.3324, 0.9965, 0.5855], ["N", 0.1666, 0.1649, 0.5858], ["N", 0.3303, 0.4959, 0.5851], ["N", 0.4986, 0.8299, 0.584], ["N", 0.5008, 0.3334, 0.5844], ["N", 0.6639, 0.6615, 0.5841], ["N", 0.8324, 0.9994, 0.5849], ["N", 0.6654, 0.1636, 0.5844], ["N", 0.8332, 0.4944, 0.585], ["N", 0.9959, 0.8279, 0.5855], ["N", 0.0016, 0.3298, 0.585], ["Ga", 0.1663, 0.6654, 0.5434], ["Ga", 0.3336, 0.9976, 0.543], ["Ga", 0.1667, 0.1687, 0.5423], ["Ga", 0.3331, 0.4998, 0.5437], ["Ga", 0.4994, 0.8325, 0.5431], ["Ga", 0.5026, 0.3358, 0.5427], ["Ga", 0.6663, 0.6658, 0.5433], ["Ga", 0.8311, 0.0003, 0.5427], ["Ga", 0.6667, 0.1667, 0.5434], ["Ga", 0.8338, 0.4991, 0.5437], ["Ga", 0.999, 0.8301, 0.543], ["Ga", 0.0004, 0.3335, 0.5438], ["N", 0.0, 0.5, 0.5295], ["N", 0.1667, 0.8333, 0.5295], ["N", 0.0, 0.0, 0.5295], ["N", 0.1667, 0.3333, 0.5295], ["N", 0.3333, 0.6667, 0.5295], ["N", 0.3333, 0.1667, 0.5295], ["N", 0.5, 0.5, 0.5295], ["N", 0.6667, 0.8333, 0.5295], ["N", 0.5, 0.0, 0.5295], ["N", 0.6667, 0.3333, 0.5295], ["N", 0.8333, 0.6667, 0.5295], ["N", 0.8333, 0.1667, 0.5295], ["Ga", 0.0, 0.5, 0.4877], ["Ga", 0.1667, 0.8333, 0.4877], ["Ga", 0.0, 0.0, 0.4877], ["Ga", 0.1667, 0.3333, 0.4877], ["Ga", 0.3333, 0.6667, 0.4877], ["Ga", 0.3333, 0.1667, 0.4877], ["Ga", 0.5, 0.5, 0.4877], ["Ga", 0.6667, 0.8333, 0.4877], ["Ga", 0.5, 0.0, 0.4877], ["Ga", 0.6667, 0.3333, 0.4877], ["Ga", 0.8333, 0.6667, 0.4877], ["Ga", 0.8333, 0.1667, 0.4877], ["N", 0.1667, 0.6667, 0.4741], ["N", 0.3333, 1.0, 0.4741], ["N", 0.1667, 0.1667, 0.4741], ["N", 0.3333, 0.5, 0.4741], ["N", 0.5, 0.8333, 0.4741], ["N", 0.5, 0.3333, 0.4741], ["N", 0.6667, 0.6667, 0.4741], ["N", 0.8333, 1.0, 0.4741], ["N", 0.6667, 0.1667, 0.4741], ["N", 0.8333, 0.5, 0.4741], ["N", 0.0, 0.8333, 0.4741], ["N", 1.0, 0.3333, 0.4741], ["Ga", 0.1667, 0.6667, 0.4323], ["Ga", 0.3333, 1.0, 0.4323], ["Ga", 0.1667, 0.1667, 0.4323], ["Ga", 0.3333, 0.5, 0.4323], ["Ga", 0.5, 0.8333, 0.4323], ["Ga", 0.5, 0.3333, 0.4323], ["Ga", 0.6667, 0.6667, 0.4323], ["Ga", 0.8333, 1.0, 0.4323], ["Ga", 0.6667, 0.1667, 0.4323], ["Ga", 0.8333, 0.5, 0.4323], ["Ga", 0.0, 0.8333, 0.4323], ["Ga", 1.0, 0.3333, 0.4323], ["N", 0.0, 0.5, 0.4187], ["N", 0.1667, 0.8333, 0.4187], ["N", 0.0, 0.0, 0.4187], ["N", 0.1667, 0.3333, 0.4187], ["N", 0.3333, 0.6667, 0.4187], ["N", 0.3333, 0.1667, 0.4187], ["N", 0.5, 0.5, 0.4187], ["N", 0.6667, 0.8333, 0.4187], ["N", 0.5, 0.0, 0.4187], ["N", 0.6667, 0.3333, 0.4187], ["N", 0.8333, 0.6667, 0.4187], ["N", 0.8333, 0.1667, 0.4187], ["Ga", 0.0, 0.5, 0.3769], ["Ga", 0.1667, 0.8333, 0.3769], ["Ga", 0.0, 0.0, 0.3769], ["Ga", 0.1667, 0.3333, 0.3769], ["Ga", 0.3333, 0.6667, 0.3769], ["Ga", 0.3333, 0.1667, 0.3769], ["Ga", 0.5, 0.5, 0.3769], ["Ga", 0.6667, 0.8333, 0.3769], ["Ga", 0.5, 0.0, 0.3769], ["Ga", 0.6667, 0.3333, 0.3769], ["Ga", 0.8333, 0.6667, 0.3769], ["Ga", 0.8333, 0.1667, 0.3769], ["N", 0.1667, 0.6667, 0.3633], ["N", 0.3333, 1.0, 0.3633], ["N", 0.1667, 0.1667, 0.3633], ["N", 0.3333, 0.5, 0.3633], ["N", 0.5, 0.8333, 0.3633], ["N", 0.5, 0.3333, 0.3633], ["N", 0.6667, 0.6667, 0.3633], ["N", 0.8333, 1.0, 0.3633], ["N", 0.6667, 0.1667, 0.3633], ["N", 0.8333, 0.5, 0.3633], ["N", 0.0, 0.8333, 0.3633], ["N", 1.0, 0.3333, 0.3633], ["H", 0.3333, 1.0, 0.3415], ["H", 0.1667, 0.1667, 0.3415], ["H", 0.3333, 0.5, 0.3415], ["H", 0.5, 0.8333, 0.3415], ["H", 0.6667, 0.6667, 0.3415], ["H", 0.6667, 0.1667, 0.3415], ["H", 0.8333, 0.5, 0.3415], ["H", 0.0, 0.8333, 0.3415], ["H", 1.0, 0.3333, 0.3415], ["Ga", 0.0018, 0.5028, 0.9967], ["Ga", 0.1666, 0.8396, 0.9987], ["Ga", 0.9931, 0.9974, 0.0029], ["Ga", 0.1709, 0.3404, 0.9986], ["Ga", 0.3362, 0.6709, 0.0006], ["Ga", 0.3327, 0.1698, 0.0006], ["Ga", 0.5049, 0.5042, 0.9999], ["Ga", 0.6659, 0.8377, 0.0003], ["Ga", 0.5022, 0.0049, 0.0043], ["Ga", 0.6704, 0.3392, 0.0012], ["Ga", 0.8368, 0.6686, 0.9996], ["Ga", 0.8386, 0.1716, 0.9986], ["N", 0.1672, 0.6711, 0.0119], ["N", 0.3311, 0.0031, 0.0145], ["N", 0.1648, 0.1697, 0.0127], ["N", 0.3374, 0.5038, 0.0137], ["N", 0.5003, 0.8358, 0.0151], ["N", 0.4994, 0.3356, 0.014], ["N", 0.6706, 0.6718, 0.0131], ["N", 0.8307, 0.0039, 0.0147], ["N", 0.6738, 0.1734, 0.0141], ["N", 0.8387, 0.5029, 0.0138], ["N", 0.0004, 0.8341, 0.0146], ["N", 0.0046, 0.3398, 0.0126], ["Ga", 0.166, 0.667, 0.0543], ["Ga", 0.3317, 0.9998, 0.0557], ["Ga", 0.1667, 0.1679, 0.055], ["Ga", 0.3339, 0.5002, 0.0551], ["Ga", 0.5001, 0.8329, 0.056], ["Ga", 0.4999, 0.3337, 0.0554], ["Ga", 0.6676, 0.6675, 0.0549], ["Ga", 0.8323, 0.0008, 0.0557], ["Ga", 0.6691, 0.1685, 0.0555], ["Ga", 0.835, 0.5006, 0.055], ["Ga", 1.0, 0.8325, 0.0556], ["Ga", 0.0007, 0.3348, 0.0544], ["N", 0.0, 0.5, 0.0691], ["N", 0.1667, 0.8333, 0.0691], ["N", 0.0, 0.0, 0.0691], ["N", 0.1667, 0.3333, 0.0691], ["N", 0.3333, 0.6667, 0.0691], ["N", 0.3333, 0.1667, 0.0691], ["N", 0.5, 0.5, 0.0691], ["N", 0.6667, 0.8333, 0.0691], ["N", 0.5, 0.0, 0.0691], ["N", 0.6667, 0.3333, 0.0691], ["N", 0.8333, 0.6667, 0.0691], ["N", 0.8333, 0.1667, 0.0691], ["Ga", 0.0, 0.5, 0.1108], ["Ga", 0.1667, 0.8333, 0.1108], ["Ga", 0.0, 0.0, 0.1108], ["Ga", 0.1667, 0.3333, 0.1108], ["Ga", 0.3333, 0.6667, 0.1108], ["Ga", 0.3333, 0.1667, 0.1108], ["Ga", 0.5, 0.5, 0.1108], ["Ga", 0.6667, 0.8333, 0.1108], ["Ga", 0.5, 0.0, 0.1108], ["Ga", 0.6667, 0.3333, 0.1108], ["Ga", 0.8333, 0.6667, 0.1108], ["Ga", 0.8333, 0.1667, 0.1108], ["N", 0.1667, 0.6667, 0.1245], ["N", 0.3333, 1.0, 0.1245], ["N", 0.1667, 0.1667, 0.1245], ["N", 0.3333, 0.5, 0.1245], ["N", 0.5, 0.8333, 0.1245], ["N", 0.5, 0.3333, 0.1245], ["N", 0.6667, 0.6667, 0.1245], ["N", 0.8333, 1.0, 0.1245], ["N", 0.6667, 0.1667, 0.1245], ["N", 0.8333, 0.5, 0.1245], ["N", 0.0, 0.8333, 0.1245], ["N", 1.0, 0.3333, 0.1245], ["Ga", 0.1667, 0.6667, 0.1662], ["Ga", 0.3333, 1.0, 0.1662], ["Ga", 0.1667, 0.1667, 0.1662], ["Ga", 0.3333, 0.5, 0.1662], ["Ga", 0.5, 0.8333, 0.1662], ["Ga", 0.5, 0.3333, 0.1662], ["Ga", 0.6667, 0.6667, 0.1662], ["Ga", 0.8333, 1.0, 0.1662], ["Ga", 0.6667, 0.1667, 0.1662], ["Ga", 0.8333, 0.5, 0.1662], ["Ga", 0.0, 0.8333, 0.1662], ["Ga", 1.0, 0.3333, 0.1662], ["N", 0.0, 0.5, 0.1799], ["N", 0.1667, 0.8333, 0.1799], ["N", 0.0, 0.0, 0.1799], ["N", 0.1667, 0.3333, 0.1799], ["N", 0.3333, 0.6667, 0.1799], ["N", 0.3333, 0.1667, 0.1799], ["N", 0.5, 0.5, 0.1799], ["N", 0.6667, 0.8333, 0.1799], ["N", 0.5, 0.0, 0.1799], ["N", 0.6667, 0.3333, 0.1799], ["N", 0.8333, 0.6667, 0.1799], ["N", 0.8333, 0.1667, 0.1799], ["Ga", 0.0, 0.5, 0.2216], ["Ga", 0.1667, 0.8333, 0.2216], ["Ga", 0.0, 0.0, 0.2216], ["Ga", 0.1667, 0.3333, 0.2216], ["Ga", 0.3333, 0.6667, 0.2216], ["Ga", 0.3333, 0.1667, 0.2216], ["Ga", 0.5, 0.5, 0.2216], ["Ga", 0.6667, 0.8333, 0.2216], ["Ga", 0.5, 0.0, 0.2216], ["Ga", 0.6667, 0.3333, 0.2216], ["Ga", 0.8333, 0.6667, 0.2216], ["Ga", 0.8333, 0.1667, 0.2216], ["N", 0.1667, 0.6667, 0.2353], ["N", 0.3333, 1.0, 0.2353], ["N", 0.1667, 0.1667, 0.2353], ["N", 0.3333, 0.5, 0.2353], ["N", 0.5, 0.8333, 0.2353], ["N", 0.5, 0.3333, 0.2353], ["N", 0.6667, 0.6667, 0.2353], ["N", 0.8333, 1.0, 0.2353], ["N", 0.6667, 0.1667, 0.2353], ["N", 0.8333, 0.5, 0.2353], ["N", 0.0, 0.8333, 0.2353], ["N", 1.0, 0.3333, 0.2353], ["H", 0.3333, 1.0, 0.257], ["H", 0.1667, 0.1667, 0.257], ["H", 0.3333, 0.5, 0.257], ["H", 0.5, 0.8333, 0.257], ["H", 0.6667, 0.6667, 0.257], ["H", 0.6667, 0.1667, 0.257], ["H", 0.8333, 0.5, 0.257], ["H", 0.0, 0.8333, 0.257], ["H", 1.0, 0.3333, 0.257], ["O", 0.8328, 0.1837, 0.6377], ["O", 0.0925, 0.7175, 0.7881], ["O", 0.1893, 0.7422, 0.9055], ["O", 0.1765, 0.4846, 0.6843], ["O", 0.4572, 0.7072, 0.8577], ["O", 0.4492, 0.7113, 0.9107], ["Zr", 0.1573, 0.6696, 0.6613], ["Sc", 0.5014, 0.8779, 0.9391], ["O", 0.5097, 0.1364, 0.6936], ["Sc", 0.6509, 0.1612, 0.6626], ["O", 0.5876, 0.4547, 0.8458], ["O", 0.9651, 0.9716, 0.964], ["Sc", 0.406, 0.7248, 0.8183], ["O", 0.6092, 0.9663, 0.7424], ["O", 0.011, 0.5055, 0.9563], ["O", 0.3597, 0.8767, 0.8043], ["O", 0.1957, 0.3751, 0.9593], ["Sc", 0.1343, 0.0237, 0.9426], ["O", 0.6931, 0.0537, 0.8572], ["Sc", 0.7632, 0.5988, 0.8305], ["Zr", 0.8294, 0.9927, 0.9354], ["O", 0.3572, 0.5378, 0.8028], ["O", 0.959, 0.1559, 0.6918], ["Sc", 0.6849, 0.5089, 0.9357], ["Zr", 0.3648, 0.4382, 0.7677], ["Sc", 0.9578, 0.5257, 0.7834], ["O", 0.2047, 0.4747, 0.9054], ["Zr", 0.7931, 0.0202, 0.7146], ["O", 0.6594, 0.8215, 0.6359], ["O", 0.678, 0.0171, 0.917], ["Sc", 0.1848, 0.5986, 0.7226], ["O", 0.6523, 0.344, 0.9625], ["O", 0.6625, 0.8669, 0.9616], ["O", 0.8766, 0.2962, 0.9012], ["O", 0.8422, 0.6449, 0.9611], ["O", 0.0048, 0.3871, 0.7979], ["O", 0.8264, 0.3165, 0.6852], ["O", 0.3382, 0.7923, 0.6873], ["O", 0.0421, 0.6219, 0.6972], ["Zr", 0.9961, 0.3102, 0.6652], ["Zr", 0.2734, 0.652, 0.882], ["Sc", 0.0384, 0.3131, 0.761], ["O", 0.4963, 0.6531, 0.6851], ["O", 0.9597, 0.7049, 0.8462], ["O", 0.6031, 0.8902, 0.8118], ["Zr", 0.3652, 0.5284, 0.9375], ["O", 0.5143, 0.4988, 0.9039], ["Sc", 0.499, 0.1717, 0.9444], ["O", 0.155, 0.2574, 0.8451], ["O", 0.8741, 0.1784, 0.9598], ["O", 0.4576, 0.0266, 0.9126], ["O", 0.1642, 0.3206, 0.6404], ["O", 0.17, 0.976, 0.8063], ["Sc", 0.4796, 0.2538, 0.7221], ["Sc", 0.9108, 0.7947, 0.8813], ["O", 0.5495, 0.1847, 0.8589], ["O", 0.7323, 0.7438, 0.8504], ["Sc", 0.7744, 0.9429, 0.8394], ["Sc", 0.712, 0.0354, 0.7807], ["O", 0.6334, 0.3057, 0.6377], ["Sc", 0.8487, 0.4601, 0.7125], ["O", 0.3782, 0.0553, 0.7423], ["O", 0.4414, 0.391, 0.6974], ["O", 0.0236, 0.4934, 0.6379], ["O", 0.3229, 0.1583, 0.9601], ["O", 0.7734, 0.8364, 0.9041], ["O", 0.792, 0.6183, 0.6368], ["Sc", 0.26, 0.9026, 0.7722], ["O", 0.3328, 0.6685, 0.6373], ["Zr", 0.6847, 0.1656, 0.8912], ["O", 0.7723, 0.8343, 0.7164], ["Zr", 0.4496, 0.9494, 0.7181], ["O", 0.7696, 0.4942, 0.7952], ["O", 0.3055, 0.1653, 0.8866], ["O", 0.8736, 0.1343, 0.7506], ["Zr", 0.5003, 0.3239, 0.8775], ["O", 0.1435, 0.8535, 0.9593], ["O", 0.3657, 0.6822, 0.9616], ["Sc", 0.6161, 0.3115, 0.7797], ["O", 0.1664, 0.274, 0.7868], ["O", 0.0291, 0.1415, 0.9181], ["O", 0.4433, 0.3088, 0.7652], ["O", 0.5416, 0.5951, 0.7512], ["O", 0.0886, 0.9309, 0.9034], ["Sc", 0.3428, 0.4567, 0.6698], ["O", 0.5166, 0.5133, 0.9602], ["Sc", 0.1524, 0.8034, 0.8276], ["Zr", 0.5124, 0.8174, 0.6592], ["O", 0.2266, 0.4524, 0.7422], ["O", 0.8554, 0.625, 0.907], ["O", 0.1986, 0.5991, 0.8402], ["O", 0.3212, 0.883, 0.8568], ["O", 0.6304, 0.9829, 0.687], ["Sc", 0.0797, 0.0933, 0.8144], ["O", 0.2942, 0.7845, 0.7427], ["O", 0.9778, 0.9886, 0.8542], ["O", 0.5161, 0.9887, 0.6373], ["O", 0.6287, 0.1497, 0.7966], ["O", 0.6767, 0.335, 0.7398], ["Sc", 0.2828, 0.9528, 0.8916], ["O", 0.88, 0.0372, 0.8043], ["O", 0.4996, 0.0175, 0.9658], ["O", 0.7268, 0.5396, 0.6982], ["O", 0.477, 0.4702, 0.6378], ["Sc", 0.0148, 0.6735, 0.9359], ["Sc", 0.5268, 0.0305, 0.832], ["Sc", 0.5901, 0.6887, 0.8844], ["O", 0.9902, 0.4707, 0.7442], ["Sc", 0.6445, 0.4738, 0.6576], ["O", 0.6151, 0.3126, 0.9094], ["Zr", 0.623, 0.6351, 0.7134], ["Sc", 0.1655, 0.4112, 0.822], ["O", 0.1544, 0.8134, 0.6376], ["Sc", 0.1112, 0.1376, 0.8806], ["Sc", 0.0145, 0.3382, 0.9332]]}, "definitions": "The barrier for holes is the channel's valence edge less the insulator's, and that for electrons is the insulator's conduction edge less the channel's. By our own rule, the glass's valence edge passes over one filled level for every 20 anions, which in oxides usually puts it 0.2 to 0.7 eV under the highest, and with nitrogen can put it further. Its conduction edge passes over up to as many empty levels that are spread over fewer than ten atoms.", "run_times": ["r²SCAN and HSE06 on the channel's crystal (4 atoms): 11 s on 16 vCPUs (Intel Xeon).", "melt, quench and vibrations of the glass with PET-MAD, 6 runs (106 atoms): 1,448 to 1,593 s each on 4 vCPUs (AMD EPYC, Intel Xeon).", "r²SCAN relaxation of the glass in the DFT code, 6 runs (106 atoms): 140 to 406 s each on 16 vCPUs (AMD EPYC, Intel Xeon).", "levels of the glass in the DFT code, once with HSE06 and twice with dielectric-dependent PBE0, 6 runs (106 atoms): 230 to 471 s each on 16 vCPUs (AMD EPYC, Intel Xeon).", "melt and quench of the insulator on the channel with PET-MAD, 10 runs (283 atoms): 619 to 1,428 s each on 16 vCPUs (AMD EPYC, Intel Xeon).", "r²SCAN relaxation of the stack in the DFT code, 10 runs (373 atoms): 286 to 823 s each on 16 vCPUs (AMD EPYC, Intel Xeon)."]}